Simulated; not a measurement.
{"formula": "Na4WO5", "space_group": "P-1", "property": "band gap under pressure", "method": {"name": "r²SCAN, from cells of slightly less and more volume with the shape and atoms relaxed, at 0 K", "program": "our DFT code", "known_error": "In our tests of r²SCAN on nine mostly stiff crystals without moments, the gap's dE/d ln V was on average 1.0 eV from the measured one and its dE/dP 7 meV per GPa, though a soft crystal's error per GPa can be many times that."}, "notes": ["The slopes leave out spin–orbit coupling, which can change them.", "The remaining notes are on the crystal's structure and ground state.", "In a wide-gap oxide of Ti, V, Nb, Ta, Mo or W, the gap in r²SCAN is typically 0 to 15% below the measured edge of absorption, by our tests."], "caution": "Some of these results are doubtful; see the notes after them.", "structure": {"cell": {"a": 5.635, "b": 5.657, "c": 8.425, "alpha": 101.3, "beta": 109.23, "gamma": 102.13}, "sites": [["Na", "1a", 0, 0, 0], ["Na", "1g", 0, 0.5, 0.5], ["Na", "2i", 0.1947, 0.4873, 0.9042], ["Na", "2i", 0.1977, 0.0019, 0.3974], ["Na", "2i", 0.378, 0.49, 0.2918], ["W", "2i", 0.3974, 0.9978, 0.793], ["O", "2i", 0.0642, 0.7796, 0.7585], ["O", "2i", 0.2402, 0.2107, 0.6841], ["O", "2i", 0.2602, 0.7864, 0.1563], ["O", "2i", 0.4076, 0.7802, 0.5995], ["O", "2i", 0.4222, 0.1923, 0.0363]], "relaxed_in": "r²SCAN", "starting_structure": "a calculated one from the Materials Project"}, "values": {"gap_slope_with_pressure_meV_per_GPa": 13.8, "gap_slope_with_log_volume_eV": -0.96, "least_direct_gap_slope_with_log_volume_eV": -0.93, "hydrostatic_bulk_modulus_GPa": 69.4}, "ground_state": {"method": "r²SCAN", "program": "our DFT code", "energy_above_hull_meV_per_atom": 0, "band_gap_eV": 3.93, "band_gap_with_spin_orbit_eV": 3.86, "magnetic_order": "none"}, "notes_on_the_results": {"notes": ["With 2% less and more volume (steps of 0.02 in ln V), and the shape and atoms relaxed, the pressure changes by +1.47 and −1.31 GPa, which is a bulk modulus of 69.4 GPa. Each 1% of volume changes a by 0.30%, b by 0.39% and c by 0.35%, and the angles too.", "The r²SCAN gap changes by +20 meV when squeezed and by −18 meV when stretched, so dE/d ln V is −0.96 eV and dE/dP is 13.8 meV per GPa.", "The least direct gap changes by +20 meV when squeezed and by −17 meV when stretched, so its dE/d ln V is −0.93 eV and its dE/dP is 13.3 meV per GPa.", "A slope of under 1 eV in the volume is within the method's error, so even its sign is unsure.", "The remaining notes are on the crystal's structure and ground state.", "An estimate puts this formula's other structure higher. It rests on a stored DFT result in VASP's r²SCAN+rVV10, shifted by a fit to the scale of our DFT code's r²SCAN. Only the shift depends on a structure that a learned potential relaxed."]}, "run_times": {"this_property": ["Our DFT code, r²SCAN relaxation in a fixed cell, 9 runs (20 atoms, 196 k-points): from 20 s (1 step) to 55 s (6 steps) on 16 vCPUs (AMD EPYC), summing to 6.1 min.", "Our DFT code, r²SCAN single point with band energies, 3 runs (20 atoms, 48 k-points, bands at 96 k-points): 9 to 12 s each on 16 vCPUs (AMD EPYC), summing to 30 s.", "Together these used 1.8 vCPU-hours."]}}